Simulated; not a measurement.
{"material": "HfRh₃ on O-terminated diamond(001)", "family": "contacts to diamond", "design": {"semiconductor": "diamond", "face": "(001)", "contact": "HfRh3", "termination": "O"}, "name": "HfRh₃ on O-terminated diamond(001)", "semiconductor": "diamond", "semiconductor_face": "(001)", "contact": "HfRh3", "contact_structure": "relaxed from COD 1537856", "contact_space_group": "Pm-3m", "spin": "none, so any magnetic order is left out", "terminating_element": "O", "segregated_element": null, "method": "Periodic cells of alternating semiconductor and contact, each with two interfaces and its own orientation of the contact, which takes the strain. The learned potential PET-MAD chose each cell's endings and arrangement. Our DFT code then relaxed all but the semiconductor's middle in r²SCAN (PAW, 480 eV). A barrier joins r²SCAN's Fermi level to the bulk's HSE06 band edges through the electrostatic potential in that middle, with spin–orbit coupling in the valence edge. It and the interface energy are means of the cell's two interfaces. The interface energy is against the bulk semiconductor and the strained contact, whose strain energy is the learned potential's, at the chemical potentials given, which are in the middle of any range that is left free, and against the pure element for any added atoms. That with no reservoir has each cell at the potentials that favour it least, of those that the two crystals allow. A relaxation has settled once its forces are under 0.12 eV/Å and the next step promises under 0.03 eV, or once they are under 0.35 eV/Å and two steps have gained under 0.03 eV.", "check_against_measurements": {"summary": "This method failed its comparison with measurements on such contacts. Against published hole barriers of 38 contacts on bare or terminated diamond, it was 0.62 eV off (root mean square), and 0.31 eV too high on average. The difference between two contacts or terminations was 0.66 eV off, which ties with the 0.67 eV of predicting none. Compounds and interface energies are unchecked. That comparison came before terminated faces were made to keep their order, and a rerun of most of those cases was no better. The calculated gap is 5.30 eV, against a measured 5.47 (as quoted by Baumann and Nemanich, Journal of Applied Physics 83, 2072, 1998). So these values are this method's, and aren't known to be a real contact's.", "properties": {}}, "notes": ["with one cell, the barrier is that of the arrangement found, and another search could give a different one", "the interface energy includes the added atoms' binding, against their own gas or crystal, so it can be negative", "every interface is clean and at 0 K; the search lets the outer 3 to 4 Å of each crystal mix, which for a reactive metal can take up most or all of the contact, as that may be only 11 Å thick", "the search is short and can miss the lowest arrangement, and the barriers have no image lowering or band bending", "the k-mesh is shifted to leave out the zone's centre, so states at a band's very edge aren't sampled; a negative barrier means that the Fermi level lies in the band, and its size is rough", "VASP supplied the band edges' small steps from the k-mesh to the true extrema, and the spin–orbit shift", "each face has one terminating atom for each of its outer atoms, and the search favoured arrangements that keep that layer on it under the contact"], "electron_barrier_eV": 3.28, "hole_barrier_eV": 2.02, "hse06_band_gap_eV": 5.3, "interface_energy_J_per_m2": -2.69, "interface_energy_with_no_reservoir_J_per_m2": -2.03, "values_are": "means over the cells", "cells_without_a_result": 0, "barrier_standard_error_eV": 0.52, "barrier_standard_error_is": "from the 0.52 eV by which such a contact's cells usually scatter", "chemical_potentials_against_the_elements_eV": {"C": 0.0, "Hf": -1.56, "Rh": -0.52}, "cells": [{"contact_face": "(100)", "contact_strains_percent": [1.7, 1.7], "area_angstrom2": 31.7, "formula": "C95Hf8O10Rh19", "electron_barrier_eV": 3.28, "hole_barrier_eV": 2.02, "interface_energy_J_per_m2": -2.69, "k_mesh": [6, 6, 1], "largest_force_eV_per_angstrom": 0.326, "relaxation_settled": true, "thickest_mixed_layer_angstrom": 0.0, "contact_atoms": 27, "contact_atoms_over_3.6_angstrom_from_the_semiconductors": 20, "structure_from_the_learned_potential": {"lattice_angstrom": [[2.518, 5.035, 0.0], [-5.035, 2.518, 0.0], [-0.902, 1.198, 33.117]], "species": ["Rh", "Rh", "Rh", "Rh", "Hf", "Rh", "Rh", "Hf", "O", "O", "O", "O", "O", "C", "C", "C", "C", "C", "C", "C", "C", "C", "C", "C", "C", "C", "C", "C", "C", "C", "C", "C", "C", "C", "C", "C", "C", "C", "C", "C", "C", "C", "C", "C", "C", "C", "C", "C", "C", "C", "C", "C", "C", "C", "C", "C", "C", "C", "C", "C", "C", "C", "C", "C", "C", "C", "C", "C", "C", "C", "C", "C", "C", "C", "C", "C", "C", "C", "C", "C", "C", "C", "C", "C", "C", "C", "C", "C", "C", "C", "C", "C", "C", "C", "C", "C", "C", "C", "C", "C", "C", "C", "C", "C", "C", "C", "C", "C", "O", "O", "O", "O", "O", "Hf", "Hf", "Rh", "Rh", "Rh", "Rh", "Rh", "Hf", "Hf", "Rh", "Rh", "Rh", "Rh", "Rh", "Rh", "Hf", "Hf", "Rh", "Rh"], "cartesian_positions_angstrom": [[-0.656, 0.657, -13.678], [0.662, 3.256, -13.674], [-1.784, 4.453, -13.667], [-3.096, 1.864, -13.668], [-3.765, 3.808, -11.962], [-2.47, 6.306, -11.85], [-1.207, 2.578, -11.851], [0.102, 5.136, -11.388], [1.241, 3.788, -10.188], [-1.182, 1.217, -10.173], [-1.192, 6.273, -10.161], [-1.111, 3.802, -10.049], [-3.652, 3.764, -10.037], [1.691, 3.768, -8.877], [-1.683, 6.286, -8.872], [-0.785, 1.278, -8.862], [-1.237, 3.775, -8.825], [-4.168, 3.787, -8.814], [-1.213, 2.515, -8.033], [-1.314, 5.04, -8.027], [1.355, 5.044, -8.035], [-3.859, 2.513, -8.002], [1.263, 2.518, -7.999], [0.019, 5.053, -7.174], [-2.535, 2.496, -7.17], [-2.53, 4.986, -7.091], [0.019, 2.576, -7.09], [-2.513, 7.55, -7.053], [0.007, 6.299, -6.263], [-2.514, 3.754, -6.231], [0.002, 3.802, -6.232], [-2.517, 6.28, -6.201], [0.004, 1.268, -6.204], [-1.26, 1.266, -5.348], [-1.252, 6.29, -5.35], [-1.252, 3.777, -5.344], [-3.772, 3.773, -5.329], [1.259, 3.779, -5.331], [-1.26, 2.519, -4.454], [-1.253, 5.037, -4.453], [1.257, 5.038, -4.448], [-3.782, 5.036, -4.437], [-3.773, 2.515, -4.443], [0.0, 5.036, -3.561], [-2.518, 2.518, -3.561], [-2.518, 5.036, -3.561], [0.0, 0.0, -3.561], [0.0, 2.518, -3.561], [0.0, 6.294, -2.67], [-2.518, 3.777, -2.67], [-2.518, 6.294, -2.67], [0.0, 1.259, -2.67], [0.0, 3.777, -2.67], [1.259, 3.777, -1.78], [-1.259, 1.259, -1.78], [-1.259, 3.777, -1.78], [-1.259, 6.294, -1.78], [-3.777, 3.777, -1.78], [1.259, 5.036, -0.89], [-1.259, 2.518, -0.89], [-1.259, 5.036, -0.89], [-3.777, 2.518, -0.89], [1.259, 2.518, -0.89], [-2.518, 5.036, 0.0], [0.0, 0.0, 0.0], [0.0, 2.518, 0.0], [0.0, 5.036, 0.0], [-2.518, 2.518, 0.0], [-2.518, 6.294, 0.89], [0.0, 1.259, 0.89], [0.0, 3.777, 0.89], [-2.518, 1.259, 0.89], [-2.518, 3.777, 0.89], [-1.259, 3.777, 1.78], [-1.259, 6.294, 1.78], [-3.777, 3.777, 1.78], [1.259, 3.777, 1.78], [-1.259, 1.259, 1.78], [-1.259, 5.036, 2.67], [-3.777, 2.518, 2.67], [1.259, 2.518, 2.67], [1.259, 5.036, 2.67], [-1.259, 2.518, 2.67], [0.0, 2.518, 3.561], [0.0, 5.036, 3.561], [-2.518, 2.518, 3.561], [-2.518, 5.036, 3.561], [0.0, 0.0, 3.561], [-2.513, 6.293, 4.424], [-0.011, 3.778, 4.426], [-2.547, 3.778, 4.447], [0.019, 6.297, 4.458], [-0.005, 1.258, 4.477], [1.264, 3.776, 5.28], [-1.314, 3.794, 5.3], [-1.212, 6.283, 5.318], [-1.247, 1.248, 5.398], [-3.802, 3.784, 5.39], [-1.266, 5.028, 6.223], [-1.269, 2.583, 6.227], [1.247, 2.589, 6.224], [1.268, 4.953, 6.265], [-3.79, 2.47, 6.279], [-2.515, 2.512, 7.036], [-0.019, 2.92, 7.045], [-0.021, 4.608, 7.046], [-2.514, 5.419, 7.058], [-2.512, 7.093, 7.141], [-2.474, 2.382, 8.269], [-0.035, 2.421, 8.298], [0.014, 4.987, 8.383], [-2.51, 5.058, 8.405], [-2.518, 7.366, 8.514], [0.981, 3.554, 9.542], [-1.001, 6.295, 9.733], [-2.133, 3.699, 10.069], [-1.465, 1.831, 11.693], [-0.208, 4.421, 11.75], [-4.076, 3.161, 11.732], [-2.725, 5.686, 11.768], [0.379, 2.497, 13.684], [-0.832, 6.322, 13.643], [1.659, 5.012, 13.645], [-2.125, 3.741, 13.611], [-2.749, 5.632, 15.556], [-1.487, 1.878, 15.583], [-0.239, 4.382, 15.56], [-4.006, 3.137, 15.576], [0.407, 2.511, 17.529], [-0.874, 6.273, 17.444], [1.655, 5.024, 17.496], [-2.121, 3.759, 17.505]]}, "structure_relaxed_in_r2scan": {"lattice_angstrom": [[2.518, 5.035, 0.0], [-5.035, 2.518, 0.0], [-0.868, 1.183, 33.03]], "species": ["Rh", "Rh", "Rh", "Rh", "Hf", "Rh", "Rh", "Hf", "O", "O", "O", "O", "O", "C", "C", "C", "C", "C", "C", "C", "C", "C", "C", "C", "C", "C", "C", "C", "C", "C", "C", "C", "C", "C", "C", "C", "C", "C", "C", "C", "C", "C", "C", "C", "C", "C", "C", "C", "C", "C", "C", "C", "C", "C", "C", "C", "C", "C", "C", "C", "C", "C", "C", "C", "C", "C", "C", "C", "C", "C", "C", "C", "C", "C", "C", "C", "C", "C", "C", "C", "C", "C", "C", "C", "C", "C", "C", "C", "C", "C", "C", "C", "C", "C", "C", "C", "C", "C", "C", "C", "C", "C", "C", "C", "C", "C", "C", "C", "O", "O", "O", "O", "O", "Hf", "Hf", "Rh", "Rh", "Rh", "Rh", "Rh", "Hf", "Hf", "Rh", "Rh", "Rh", "Rh", "Rh", "Rh", "Hf", "Hf", "Rh", "Rh"], "cartesian_positions_angstrom": [[-0.643, 0.702, -13.634], [0.677, 3.272, -13.666], [-1.805, 4.479, -13.636], [-3.106, 1.926, -13.644], [-3.76, 3.854, -11.976], [-2.469, 6.346, -11.782], [-1.211, 2.606, -11.763], [0.094, 5.139, -11.45], [1.235, 3.799, -10.181], [-1.194, 1.213, -10.18], [-1.195, 6.264, -10.159], [-1.128, 3.811, -10.075], [-3.647, 3.767, -10.043], [1.68, 3.772, -8.876], [-1.689, 6.278, -8.876], [-0.801, 1.266, -8.876], [-1.252, 3.77, -8.841], [-4.153, 3.778, -8.818], [-1.221, 2.511, -8.051], [-1.315, 5.033, -8.039], [1.35, 5.042, -8.038], [-3.856, 2.501, -8.008], [1.258, 2.521, -8.005], [0.016, 5.054, -7.188], [-2.535, 2.496, -7.176], [-2.538, 4.984, -7.096], [0.012, 2.574, -7.098], [-2.517, 7.547, -7.053], [0.002, 6.292, -6.272], [-2.53, 3.751, -6.234], [0.004, 3.804, -6.239], [-2.517, 6.279, -6.207], [-0.002, 1.27, -6.212], [-1.266, 1.269, -5.347], [-1.251, 6.284, -5.342], [-1.261, 3.773, -5.352], [-3.784, 3.774, -5.331], [1.26, 3.778, -5.334], [-1.26, 2.52, -4.45], [-1.258, 5.027, -4.453], [1.257, 5.041, -4.449], [-3.778, 5.036, -4.442], [-3.774, 2.515, -4.448], [0.0, 5.036, -3.561], [-2.518, 2.518, -3.561], [-2.518, 5.036, -3.561], [0.0, 0.0, -3.561], [0.0, 2.518, -3.561], [0.0, 6.294, -2.67], [-2.518, 3.777, -2.67], [-2.518, 6.294, -2.67], [0.0, 1.259, -2.67], [0.0, 3.777, -2.67], [1.259, 3.777, -1.78], [-1.259, 1.259, -1.78], [-1.259, 3.777, -1.78], [-1.259, 6.294, -1.78], [-3.777, 3.777, -1.78], [1.259, 5.036, -0.89], [-1.259, 2.518, -0.89], [-1.259, 5.036, -0.89], [-3.777, 2.518, -0.89], [1.259, 2.518, -0.89], [-2.518, 5.036, 0.0], [0.0, 0.0, 0.0], [0.0, 2.518, 0.0], [0.0, 5.036, 0.0], [-2.518, 2.518, 0.0], [-2.518, 6.294, 0.89], [0.0, 1.259, 0.89], [0.0, 3.777, 0.89], [-2.518, 1.259, 0.89], [-2.518, 3.777, 0.89], [-1.259, 3.777, 1.78], [-1.259, 6.294, 1.78], [-3.777, 3.777, 1.78], [1.259, 3.777, 1.78], [-1.259, 1.259, 1.78], [-1.259, 5.036, 2.67], [-3.777, 2.518, 2.67], [1.259, 2.518, 2.67], [1.259, 5.036, 2.67], [-1.259, 2.518, 2.67], [0.0, 2.518, 3.561], [0.0, 5.036, 3.561], [-2.518, 2.518, 3.561], [-2.518, 5.036, 3.561], [0.0, 0.0, 3.561], [-2.504, 6.292, 4.427], [-0.01, 3.782, 4.43], [-2.544, 3.774, 4.453], [0.021, 6.292, 4.46], [-0.008, 1.255, 4.482], [1.265, 3.774, 5.279], [-1.307, 3.787, 5.306], [-1.218, 6.279, 5.324], [-1.243, 1.244, 5.403], [-3.804, 3.783, 5.394], [-1.258, 5.026, 6.231], [-1.26, 2.573, 6.244], [1.252, 2.583, 6.232], [1.265, 4.949, 6.27], [-3.777, 2.468, 6.285], [-2.508, 2.504, 7.053], [-0.013, 2.919, 7.063], [-0.018, 4.616, 7.061], [-2.507, 5.407, 7.062], [-2.51, 7.093, 7.141], [-2.471, 2.379, 8.291], [-0.031, 2.444, 8.326], [-0.004, 4.988, 8.393], [-2.512, 5.038, 8.395], [-2.52, 7.369, 8.504], [1.041, 3.596, 9.536], [-0.922, 6.316, 9.799], [-2.139, 3.678, 10.021], [-1.342, 1.839, 11.621], [-0.184, 4.45, 11.704], [-4.108, 3.235, 11.672], [-2.675, 5.678, 11.72], [0.42, 2.518, 13.675], [-0.783, 6.355, 13.59], [1.691, 5.011, 13.593], [-2.094, 3.749, 13.551], [-2.713, 5.669, 15.503], [-1.445, 1.891, 15.539], [-0.215, 4.406, 15.5], [-3.972, 3.16, 15.529], [0.443, 2.534, 17.474], [-0.844, 6.286, 17.409], [1.685, 5.045, 17.438], [-2.091, 3.775, 17.452]]}}], "notes_on_the_results": {"notes": ["the search could add or remove atoms at the chemical potentials given, as if from a reservoir, and the interface energy includes what that gained; had the two crystals been their only source, with pure elements left over, the same cells would give −2.03 J/m², or less if those elements reacted in turn"]}, "run_times": ["structure search with the learned potential PET-MAD (132 atoms): 1,865 s on 16 vCPUs (AMD EPYC).", "r²SCAN relaxation in our DFT code (132 atoms): 460 s on 16 vCPUs (Intel Xeon).", "r²SCAN single point in our DFT code (132 atoms): 506 s on 16 vCPUs (AMD EPYC)."]}